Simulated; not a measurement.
{"formula": "Na3ScPa2Te6", "space_group": "C2/m", "property": "relaxed structure and formation energy", "method": {"name": "r²SCAN+rVV10", "program": "dft", "known_error": "On compounds of Pa to Cm in our tests, with or without rVV10, it missed over 50 measured formation enthalpies by 0.07 to 0.08 eV per atom and 147 volumes by 2.2% on average. Its competing phases and elements may have used any of our builds. Put on one zero, their energies agreed within 0.13 meV per atom in nine of ten, but about one magnetic run in fifty ended in another state."}, "notes": ["A learned potential took the relaxation's first steps, and DFT finished it. No distortion of lower symmetry was looked for, except any that an order of spins or orbitals brings, so the crystal may be unstable against one.", "The values with spin–orbit coupling rest on a further run, with no atom moved and the spins started along c. All the others leave it out. With Pa to Cm we haven't tested the coupling's effect on the formation energy against measurement, and it can differ much between functionals and between programs.", "The hull is built from a list of measured and predicted phases of these elements, in the same method. Most of those were relaxed by a learned potential and then loosely by DFT, which in a few left the potential's cell as it was.", "In our tests the cohesive energies of 22 transition metals missed by 0.4 eV per atom on average, and a compound carries its elements' errors in proportion.", "In our tests the cohesive energies of Th to Cm missed by up to 1 eV per atom.", "The states at the Fermi level are averaged over about 0.1 eV.", "A label such as Na1 counts that element's sites, in the structure's order.", "The formation energy is relative to bcc Na, hcp Sc (ferromagnetic in r²SCAN+rVV10, unlike the real metal; the moments lower that metal by about 40 meV per Sc atom), tetragonal Pa and trigonal Te.", "Our list of phases has no other structure of this formula, so none was compared.", "Few compounds of Pa have been made, so a missing competing phase is likelier than usual.", "A partly filled 5f shell has several states in r²SCAN, and a calculation can end in one that is up to 0.1 eV per atom above the lowest, with another gap and another ranking of the magnetic orders. In our tests, r²SCAN's volumes for metals with moments on uranium, plutonium or americium ran from 6% too small to 15% too large.", "Protactinium has no stable isotope, so this crystal is radioactive.", "DFT can miss strong correlation in the 5f bands of protactinium, so the real states at the Fermi level may be quite different.", "r²SCAN+rVV10 can give a metal moments that are too large, or that the real one lacks, and can choose the wrong order."], "caution": "Some of these results are doubtful; see the notes after them.", "structure": {"cell": {"a": 7.452, "b": 12.881, "c": 8, "beta": 108.07}, "sites": [["Na", "2a", 0, 0, 0], ["Na", "4g", 0, 0.3283, 0], ["Sc", "2d", 0, 0.5, 0.5], ["Pa", "4h", 0, 0.1638, 0.5], ["Te", "4i", 0.2623, 0, 0.7405], ["Te", "8j", 0.2378, 0.3394, 0.7363]], "relaxed_in": "r²SCAN+rVV10", "before_relaxation": {"source": "a calculated one from the Alexandria database", "space_group": "C2/m", "cell": {"a": 7.452, "b": 12.905, "c": 8.138, "beta": 107.8}, "sites": [["Na", "2a", 0, 0, 0], ["Na", "4g", 0, 0.3297, 0], ["Sc", "2d", 0, 0.5, 0.5], ["Pa", "4h", 0, 0.1661, 0.5], ["Te", "4i", 0.257, 0, 0.7343], ["Te", "8j", 0.2385, 0.3391, 0.7336]]}}, "values": {"formation_energy_eV_per_atom": -1.163, "energy_above_hull_meV_per_atom": 28, "cohesive_energy_eV_per_atom": 4.19, "band_gap_eV": 0.0, "states_at_fermi_level_per_eV_per_atom": 0.55, "unenhanced_sommerfeld_coefficient_mJ_per_K2_per_mol_of_atoms": 1.29, "density_g_per_cm3": 6.1, "volume_Å3_per_atom": 30.42, "magnetic_order": "antiferromagnetic", "kind_of_order_is_decided_in_this_method": false, "net_moment_μB_per_formula_unit": 0.0, "formation_energy_with_spin_orbit_eV_per_atom": -1.156, "band_gap_with_spin_orbit_eV": 0.0, "states_at_fermi_level_with_spin_orbit_per_eV_per_atom": 0.57, "dimensions_of_bonding": 3, "is_polar": false, "nearest_neighbours_Å": {"Sc–Te": 2.99, "Pa–Te": 3.1, "Na–Te": 3.15}, "neighbours": {"Na1": "6 Te (4 at 3.16 and 2 at 3.26 Å) [NaTe₆ octahedron, angles 82 to 98°]", "Na2": "6 Te (2 at 3.15, 2 at 3.17 and 2 at 3.22 Å) [NaTe₆ octahedron, angles 81 to 97°]", "Sc": "6 Te at 2.99 Å [ScTe₆ octahedron, angles 87 to 93°]", "Pa": "6 Te (2 at 3.10, 2 at 3.11 and 2 at 3.12 Å) [PaTe₆ octahedron, angles 87 to 94°]", "Te1": "1 Sc at 2.99 Å, 2 Pa at 3.10 Å and 3 Na (2 at 3.17 and 1 at 3.26 Å)", "Te2": "1 Sc at 2.99 Å, 2 Pa at 3.11 and 3.12 Å and 3 Na (1 at 3.15, 1 at 3.16 and 1 at 3.22 Å)"}, "lowest_mixture_of_other_formulas": [{"formula": "Na2PaTe3", "space_group": "C2/m", "share_of_atoms": 0.5, "formation_energy_eV_per_atom": -1.164, "structure_is_from": "Alexandria"}, {"formula": "NaScTe2", "space_group": "R-3m", "share_of_atoms": 0.333, "formation_energy_eV_per_atom": -1.409, "structure_is_by_analogy": true}, {"formula": "Pa7Te12", "space_group": "P-6", "share_of_atoms": 0.123, "formation_energy_eV_per_atom": -1.039, "structure_is_by_analogy": true}, {"formula": "Pa7Te", "space_group": "Fm-3m", "share_of_atoms": 0.043, "formation_energy_eV_per_atom": -0.245, "structure_is_from": "Alexandria"}], "energy_above_that_mixture_meV_per_atom": 28}, "notes_on_the_results": {"notes": ["Through its 6 Te, each Na shares edges with 6 Na, 2 Sc and 4 Pa, and corners with 2 Sc and 4 Pa. Through its 6 Te, Sc shares edges with 6 Na and 6 Pa, and corners with 6 Na. Through its 6 Te, Pa shares edges with 6 Na, 3 Sc and 3 Pa, and corners with 6 Na.", "The moments on protactinium are the spins alone, without the orbital moment, which opposes the spin and is usually as large or larger. The real moments on protactinium, and their order, may be quite different, and in many such metals they vanish.", "The magnetic order is undecided, since the lowest states are too close to rank with confidence."]}, "run_times": {"relaxation_and_ground_state": ["The learned potential PET-MAD, first guess at the structure, which DFT may not use (12 atoms): 12 s on 4 vCPUs (Intel Xeon).", "r²SCAN+rVV10 single point (12 atoms, 3×3×3 k-mesh, spin-polarised): 62 s on 4 vCPUs (Intel Xeon).", "r²SCAN+rVV10 single point, 18 runs: from 9 s (12 atoms, 135 k-points, light settings) to 3.5 min (24 atoms, 90 k-points, spin-polarised, light settings) on 16 vCPUs (Intel Xeon), summing to 21 min.", "r²SCAN+rVV10 relaxation (12 atoms, 5×5×5 k-mesh, spin-polarised, 7 steps): 72 s on 16 vCPUs (Intel Xeon).", "r²SCAN+rVV10 single point, 2 runs (spin-polarised, light settings): 2.7 min (12 atoms, 135 k-points) and 3.5 min (24 atoms, 81 k-points) on 16 vCPUs (Intel Xeon).", "r²SCAN+rVV10 single point with band energies (24 atoms, 147 k-points, bands at 108 k-points, spin-polarised): 5.0 min on 16 vCPUs (Intel Xeon).", "r²SCAN+rVV10 single point with density of states (24 atoms, 30 k-points, 240-point k-mesh for the density of states, spin-polarised): 2.3 min on 16 vCPUs (Intel Xeon).", "r²SCAN+rVV10+SOC single point with density of states (24 atoms, 30 k-points, 240-point k-mesh for the density of states): 4.7 min on 16 vCPUs (Intel Xeon).", "Together these used 11 vCPU-hours."]}}